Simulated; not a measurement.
{"formula": "NbRh2Cu", "space_group": "P4/mmm", "property": "surface energy and work function", "of": {"face": "(0 0 1)", "terminations": ["NbCu, with 2 Rh at 1.78 Å beneath it as cut", "2 Rh, with NbCu at 1.78 Å beneath it as cut"]}, "method": {"name": "r²SCAN on a slab", "program": "dft", "known_error": "In our r²SCAN tests, work functions were 0.2 eV too low on average and up to 0.7 (37 faces of 16 crystals), and five elements' mean surface energies within 21% of measurement; compounds' are untested."}, "notes": ["The surface stress is rough: in our test on one face of a metal, it went from 0.8 to 1.9 N/m with the mesh and the thickness.", "The cut breaks 25.3 Nb–Rh (2.67 Å) and 25.3 Rh–Cu (2.67 Å) bonds per nm², for the two new faces together.", "The slab's two sides differ, so its energy and stress are their means, and any pair of numbers is in the order of the terminations.", "The slab is bare and stoichiometric. A learned potential (PET-OMat) chose its cut and starting positions, from which r²SCAN relaxed it, with its middle held. A reconstruction may have been missed, and no other thickness was tried."], "values": {"mean_surface_energy_J_per_m2": 2.68, "work_function_eV": [4.16, 4.69], "mean_tensile_surface_stress_averaged_over_directions_N_per_m": 3.9, "outer_atoms_move_out_from_slab_middle_A": [{"Nb": -0.03, "Cu": -0.06}, {"Rh": -0.03}]}, "structure": {"cell": {"a": 3.975, "c": 3.552}, "sites": [["Nb", "1a", 0, 0, 0], ["Rh", "2e", 0, 0.5, 0.5], ["Cu", "1c", 0.5, 0.5, 0]], "relaxed_in": "r²SCAN", "starting_structure": "a calculated one from the Alexandria database", "slab": {"atoms": 16, "thickness_A": 14.2, "surface_cell": {"a": 3.98, "b": 3.98, "gamma": 90.0}}}, "ground_state": {"method": "r²SCAN", "program": "dft", "energy_above_hull_meV_per_atom": 0, "magnetic_order": "none"}, "notes_on_the_results": {"notes": ["Another cut of this face gives 2.71 J/m²."]}, "run_times": {"this_property": ["The learned potential PET-OMat, first guess at the structure, which DFT may not use (4 atoms): 9 s on 4 vCPUs (Intel Xeon).", "The learned potential PET-OMat, screening and relaxations of candidate slabs, 3 runs (at most 112 atoms): from 20 s (1 face) to 83 s (13 faces) on 16 vCPUs (AMD EPYC), summing to 2.2 min.", "r²SCAN relaxation in a fixed cell, 4 runs (cell with vacuum): from 17 s (16 atoms, 100 k-points, 5 steps) to 30 s (28 atoms, 49 k-points, 4 steps) on 16 vCPUs (AMD EPYC), summing to 84 s.", "r²SCAN single point, 3 runs (cell with vacuum): from 19 s (16 atoms, 224 k-points) to 37 s (28 atoms, 121 k-points) on 16 vCPUs (AMD EPYC), summing to 86 s.", "r²SCAN single point, 5 runs: from 18 s (4 atoms, 3,724 k-points) to 64 s (16 atoms, 196 k-points, cell with vacuum) on 4 vCPUs (Intel Xeon), summing to 3.0 min.", "Together these used 94 vCPU-minutes.", "These runs were for 4 cuts of its faces together."]}}